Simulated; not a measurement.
{"formula": "Zr4NiZn", "space_group": "I422", "property": "optical response and colour of a metal", "method": {"name": "r²SCAN", "program": "dft", "known_error": "In our tests on 21 metals, its reflectance near 633 nm missed the measured one by 4 percentage points in the median, but by 19 to 28 in copper, TiN and AuAl₂, and in an earlier test by 38 in VN."}, "notes": ["The spectrum is that of independent particles, without local fields or spin–orbit coupling. The free electrons' damping isn't calculated, but taken as 0.1 eV. The transitions between bands are smeared by 0.1 eV, and their lifetimes, which would smooth peaks and dips, are left out.", "A reflectance is a flat surface's at normal incidence, and the colour is that of its mirror reflection in daylight. They and ε are means over polarisations. The film is free-standing and has that mean ε, and the sunlight is AM1.5G. The sphere is far smaller than the wavelength, and a value for a range is a mean over photon energy.", "The lowest plasmon is taken as the first energy at which ε₁ rises through zero with an ε₂ under 2, or under 5 if that zero is sharp. The strongest peak of energy loss can lie far higher. Over 8 eV ε₁ often grazes zero, so the plasmon can be many eV wide, and another zero could have counted. Its energy hasn't been tested against measurement."], "values": {"unscreened_plasma_energy_of_free_electrons_eV": 3.32, "least_unscreened_plasma_energy_over_polarisations_eV": 3.09, "polarisation_of_plasmon_and_onset": "along c", "lowest_plasmon_eV": 16.48, "interband_onset_eV": null, "reflectance_percent": {"450 nm": 55, "550 nm": 56, "633 nm": 61, "650 nm": 63}, "permittivity_at_633_nm": {"ε1": -7.7, "ε2": 18}, "interband_ε2": {"0.5 eV": 117, "0.75 eV": 73, "1 eV": 57, "1.25 eV": 36, "1.5 eV": 28, "2 eV": 17, "3 eV": 14, "5 eV": 7.4}, "plasmonic_quality_−ε1/ε2_at_633_nm": 0.43, "colour_CIELAB": {"L*": 80, "a*": 3, "b*": 1, "C*": 4}, "sunlight_absorbed_by_an_opaque_piece_percent": 34, "daylight_through_a_10_nm_film_percent": 26, "width_of_hyperbolic_range_eV": 0.0, "absorption_of_a_small_sphere_in_water_um2_per_um3": {"400 to 700 nm": 16, "700 to 1350 nm": 4.0}, "mean_interband_ε2_from_800_to_2500_nm": 56}, "structure": {"cell": {"a": 6.709, "c": 5.097}, "sites": [["Zr", "8j", 0.3414, 0.8414, 0.25], ["Ni", "2a", 0, 0, 0], ["Zn", "2b", 0, 0, 0.5]], "relaxed_in": "r²SCAN", "starting_structure": "a calculated one from the Alexandria database"}, "ground_state": {"method": "r²SCAN", "program": "dft", "energy_above_hull_meV_per_atom": 41, "magnetic_order": "none"}, "notes_on_the_results": {"notes": ["The free electrons' plasma energy is 3.32 eV (3.1 across c and 3.7 along c). The plasmon is given for light polarised along c, where the crystal conducts best. With the transitions between bands, the lowest plasmon lies at 16.48 eV, where that polarisation's ε₁ rises through zero and ε₂, with the free electrons' part, is 0.54.", "For light polarised along c, the ε₂ of the transitions between bands is already over 1 at 0.3 eV, the lowest energy that is looked at, so no onset is given. A clear window, in which it stays under 1 just above the plasmon, is looked for only where the plasmon lies under 5 eV.", "At 633 nm, depending on the polarisation, it reflects 59% across c and 66% along c, a contrast of 8 points by the unrounded values.", "The absorption of a small sphere of it in water has no strong, clear peak between 0.5 and 5 eV, but rises to 76 μm² per μm³ by 5 eV. The sphere's plasmon needs ε₁ near −3.5 and a small ε₂.", "From 7.41 eV to 8 eV, the highest that is looked at, ε₁ is negative for one polarisation and positive for another. But to count as hyperbolic it has to be larger in size than ε₂ in both, and no such range is 0.05 eV wide. Within that stretch it comes nearest at 7.84 eV, where ε is 0.64 + 4.3i across c and −1.2 + 2.6i along c."]}, "run_times": {"this_property": ["r²SCAN single point with independent-particle optics (6 atoms, 500 k-points, 250-point k-mesh for the optics, 99 bands, k·p interpolation between the k-points): 61 s on 4 vCPUs (AMD EPYC)."]}}